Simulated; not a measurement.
{"formula": "Li2V6O15", "space_group": "C2/m", "property": "orbital make-up of the electronic states", "method": {"name": "r²SCAN+U (U = 1 eV on V), with Löwdin's projections of the states", "program": "our DFT code", "known_error": "In our tests on eleven compounds of Cr to Ni, VASP's U, which acts on other orbitals than our DFT code's, gave the d states 1 to 9 points more of the valence edge, in one made the lowest empty state another band's, and moved the d states' centre up by up to 0.4 eV and the anion's p down by up to 0.6 in the five where those were compared, while another choice of orbitals often changes a share by 10 to 60% of itself."}, "notes": ["Our DFT code projects the states on free atoms' orbitals, made orthogonal by Löwdin's method, and our own script averages over energy, so counts and shares are approximate.", "A shell's centre is the mean energy of the middle 80% of its filled states, over all its element's atoms, and its marks are the means around their 10% and 90% points. Its count includes its share of the bonds, so a formally empty shell has one too.", "What a shell has below the lowest energy that is counted, as in the 2s bands of N, O and F, is left out, so its count can be short.", "Energies are from the Fermi level, and states are counted down to −12 eV. A shell may have gaps between its marks, so its centre is a mean and needn't be a level. Weight in a distant band can pull a mark far out, and the centre too.", "The U lowers the filled states of the shell that it acts on and raises the empty ones, so these figures depend on its size.", "Densities of states are of both spins, and are converged to about 5%, except beside narrow peaks and in dips. Those at the Fermi level are averaged over about 0.1 eV, so beside a steep edge they take in its tail.", "The rest of the states lies in shells that aren't named, such as most elements' outer s, or in no orbital, as between the atoms. Most metals' empty p shells aren't projected on, so their neighbours' counts and shares take in part of that weight.", "The remaining notes are on the crystal's structure and ground state.", "r²SCAN+U can choose the wrong magnetic order, or give one to a crystal that really has none.", "A U can give moments to a compound with one d electron that really has none, as it does the metal SrVO₃, and VO₂, whose ions really pair."], "caution": "The crystal's structure or ground state is in some doubt; see the notes after the results.", "values": {"filled_shells": {"V 3d": {"electrons_per_atom": 2.9, "centre_eV": -5.19, "lower_mark_eV": -6.9, "upper_mark_eV": -2.0}, "O 2p": {"electrons_per_atom": 4.8, "centre_eV": -4.6, "lower_mark_eV": -6.7, "upper_mark_eV": -2.8}}, "states_at_the_fermi_level_per_eV_per_atom": 0.12, "mean_states_per_eV_per_atom_in_ranges_from_the_fermi_level": {"−1.5 to 0 eV": 0.058, "−0.3 to 0 eV": 0.089, "0 to 0.3 eV": 0.12, "0 to 1.5 eV": 0.38}, "shares_at_the_fermi_level_percent": {"V 3d": 76, "O 2p": 22, "the rest": 2}, "states_at_the_fermi_level_per_eV_per_atom_of_its_element": {"V 3d": 0.36, "O 2p": 0.042}}, "structure": {"cell": {"a": 15.601, "b": 3.577, "c": 10.147, "beta": 113.12}, "sites": [["Li", "4i", 0.0187, 0, 0.3358], ["V", "4i", 0.1204, 0, 0.1117], ["V", "4i", 0.2905, 0, 0.4151], ["V", "4i", 0.3412, 0, 0.1104], ["O", "2a", 0, 0, 0], ["O", "4i", 0.1176, 0, 0.2699], ["O", "4i", 0.1839, 0, 0.9443], ["O", "4i", 0.2409, 0, 0.5706], ["O", "4i", 0.2702, 0, 0.2294], ["O", "4i", 0.365, 0, 0.9318], ["O", "4i", 0.4019, 0, 0.4959], ["O", "4i", 0.4451, 0, 0.2373]], "relaxed_in": "r²SCAN+U (U = 1 eV on V)", "starting_structure": "a calculated one from the Alexandria database"}, "ground_state": {"method": "r²SCAN+U", "program": "our DFT code", "energy_above_hull_meV_per_atom": 29, "magnetic_order": "ferromagnetic", "kind_of_order_is_decided_in_this_method": false}, "notes_on_the_results": {"notes": ["Within 1.5 eV of the Fermi level the density of states, per eV and atom and averaged over about 0.1 eV, is highest (0.96) at the upper end of that range. Unaveraged, it is under 0.002, as in a gap or a very light band, from about −2.03 to −1.13 eV.", "The remaining notes are on the crystal's structure and ground state.", "Another structure of this formula, one from the Materials Project in space group C2/m too but with its atoms arranged differently, lies 6 meV per atom below the crystal.", "The magnetic order is undecided, since the lowest states are too close to rank with confidence.", "The electrons with a U may settle in several states, and this is the lowest that a search found in this cell.", "The ground state's Fermi level lies about 1.1 eV above a gap of about 0.9 eV, with 2 electrons between them for every 23 atoms.", "The crystal comes out as a metal with its U, which suits insulators: a U favours moments, and an order of charges or orbitals that would open a gap can be missed."]}, "run_times": {"this_property": ["Our DFT code, r²SCAN+U single point with density of states (23 atoms, 400 k-points, 2,527-point k-mesh for the density of states, spin-polarised): 9.3 min on 16 vCPUs (Intel Xeon)."]}}